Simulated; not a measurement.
{"formula": "K2S", "space_group": "Fm-3m", "property": "relaxed structure and ground state", "method": {"name": "optB86b-vdW", "program": "VASP 6.6.1", "in_general": "The crystal is relaxed with density functional theory in VASP, a plane-wave PAW code, using optB86b-vdW, a nonlocal van der Waals functional, with spin. DFT starts from a learned potential's guess (PET-MAD or PET-OMat) where that lies near the starting structure, and from the starting structure too where the guess goes far. A few collinear magnetic orders are tried wherever a moment survives, and the relaxation keeps the starting symmetry unless such an order lowers it. All this is at 0 K, for perfectly ordered crystals, without zero-point energy, spin–orbit coupling or a Hubbard U. VASP gives the energies, forces and stresses, and our own optimiser moves the atoms and the cell, with the stress corrected for the finite cutoff."}, "structure": {"cell": {"a": 7.353}, "sites": [["K", "8c", 0.25, 0.25, 0.25], ["S", "4a", 0, 0, 0]], "relaxed_in": "optB86b-vdW", "starting_structure": "a measured one from the Crystallography Open Database", "before_relaxation": {"space_group": "Fm-3m", "cell": {"a": 7.391}, "sites": [["K", "8c", 0.25, 0.25, 0.25], ["S", "4a", 0, 0, 0]]}}, "values": {"volume_Å3_per_atom": 33.13, "density_g_per_cm3": 1.84, "formation_energy_eV_per_atom": -1.166, "band_gap_eV": 2.33, "least_direct_gap_eV": 2.55, "magnetic_order": "none"}, "measured": ["Measured at an unlisted temperature: a = 7.391 Å (Zintl et al., Zeitschrift für Elektrochemie und angewandte physikalische Chemie 40, 588, 1934; COD 1011375). Cells that old were often given in kX units, and so may be 0.2% too short. The relaxed volume is 1.5% smaller."], "notes_on_the_results": {"notes": ["Relaxed K₂S: space group Fm-3m, 3 atoms in the primitive cell, 33.13 Å³ per atom, 1.84 g/cm³", "Neighbours: K has 4 S at 3.18 Å [KS₄ tetrahedron]. S has 8 K at 3.18 Å [SK₈ cube]. The shortest K–K distance is 3.68 Å.", "Formation energy: −1.166 eV per atom, from bcc K (space group Im-3m) and orthorhombic S₈ (space group Fddd).", "Magnetism: no moments survive from a start with parallel spins.", "Band gap (optB86b-vdW): 2.33 eV, indirect, from X to Γ. The least direct gap is 2.55 eV, at Γ."]}, "run_times": {"this_calculation": ["VASP, optB86b-vdW single point, 2 runs (3 atoms): 22 s (4×4×4 k-mesh, spin-polarised, light settings) and 23 s (6×6×6 k-mesh) on 16 vCPUs.", "The learned potential PET-OMat, finite-difference Hessian to precondition DFT's relaxation (3 atoms): 17 s on 4 vCPUs (Intel Xeon).", "VASP, optB86b-vdW relaxation (3 atoms, 4×4×4 k-mesh, 3 steps): 40 s on 16 vCPUs (AMD EPYC).", "VASP, optB86b-vdW single point with band energies (3 atoms, 5×5×5 k-mesh, bands at 34 k-points): 29 s on 16 vCPUs (AMD EPYC).", "Together these used 32 vCPU-minutes."]}}